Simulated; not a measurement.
{"formula": "GaAsO4", "space_group": "P3_121", "property": "the elastic constants, and the bulk, shear and Young's moduli", "method": {"name": "small strains, starting from the crystal as relaxed in LDA", "program": "our DFT code", "run_in": "LDA", "as_run": ["Our DFT code strained the relaxed crystal, in LDA."], "by_quantity": ["bulk modulus: LDA, Hill's mean"], "in_general": "The cell is strained slightly along each independent direction, its atoms are relaxed, and the elastic constants are read from the stresses, in the ground state's own method and magnetic order. The moduli are Hill's means for a dense polycrystal at 0 K. They say how a perfect crystal gives at first, and nothing of when it yields or breaks. Our DFT code, VASP or ABINIT gives the forces and stresses, and our own scripts fit the constants to them. Outside our DFT code they also relax the atoms, and they correct VASP's stress for its cutoff."}, "notes": ["Our DFT code strained the relaxed crystal, in LDA."], "values": {"bulk_modulus_in_GPa": 38, "shear_modulus_in_GPa": 20, "Young's_modulus_in_GPa": 50}, "structure": {"cell": {"a": 4.896, "c": 11.299}, "sites": [["Ga", "3a", 0.4462, 0, "1/3"], ["As", "3b", 0.4434, 0, "5/6"], ["O", "6c", 0.0688, 0.6747, 0.2863], ["O", "6c", 0.0872, 0.6962, 0.7971]], "relaxed_in": "LDA", "starting_structure": "a measured one from the Crystallography Open Database"}, "notes_on_the_results": {"notes": ["Elastic constants in GPa (atoms relaxed under strains of about 1%, x along a and y in the plane of a and b): C₁₁ = 51.3, C₁₂ = 24.7, C₁₃ = 24.4, C₃₃ = 102, C₄₄ = 24.3, C₁₄ = −1.6.", "A polycrystal, by Hill's mean: bulk modulus 37.5 GPa, shear modulus 19.8 GPa, Young's modulus 50.5 GPa, Poisson's ratio 0.28."]}, "run_times": {"this_calculation": ["Our DFT code, LDA relaxation in a fixed cell for the elastic constants, 4 runs (18 atoms, 72 k-points, 6 steps): 11 to 20 s each on 16 vCPUs (AMD EPYC), summing to 59 s.", "Our DFT code, LDA relaxation in a fixed cell for the elastic constants (18 atoms, 72 k-points, 1 step): 8 s on 4 vCPUs (AMD EPYC).", "Together these used 16 vCPU-minutes."]}}